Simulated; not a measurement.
{"property": "XPS core-level shifts at a defect", "host": "bixbyite In₂O₃", "formula": "In2O3", "space_group": "Ia-3", "defect": "Sn on a site of In next to a vacancy of In", "symbol": "Sn_In–v_In(-2)", "charge": -2, "series": ["Core-level shifts of Sn in bixbyite In₂O₃", "Core-level shifts of the host's atoms around a guest on a site of In next to a vacancy of In in bixbyite In₂O₃"], "method": "Every value is calculated by DFT, and not measured, in the plane-wave PAW program VASP 6.6.1. The cell has 160 sites, on a lattice from r²SCAN in our DFT code, with one mean-value k-point, a cutoff of 410 eV and the PAW files In_d, O and Sn_d. The start is the lowest state of this charge in an earlier search of many sites, shapes and spins, in r²SCAN and HSE06. Its relaxation is in the meta-GGA r²SCAN, as a closed shell. That state's bonds, charges and core levels are used to choose at most three atoms, within 5.5 Å of the defect. On that structure, r²SCAN, the screened hybrid HSE06 and the GGA PBEsol give each one's binding energy as the difference of two total energies (ΔSCF), without and with a whole core hole. Its electron leaves the cell, the valence electrons relax, and the atoms and the other core electrons are held. The hole has no spin, and there is no spin–orbit coupling. Such an energy holds a constant of the PAW file, so only its shift is given, from a reference in the same supercell. Our own code aligns each cell with the perfect one by its far atoms' core levels, and takes out the potential of a charged defect's images, as Kumagai and Oba's point charges (Phys. Rev. B 89, 195205) in the crystal's calculated static permittivity. Bader charges are from critic2, with the smooth valence density summed in the whole density's basins, so they can differ from all-electron ones. The warm-ups start from neutral atoms' density, which in a charged cell draws a harmless warning from VASP's mixer (BRMIX).", "definitions": "A positive shift is to a higher binding energy. It's that between two peaks of one sample, with one Fermi level, in the limit of few defects. A defect that moves the Fermi level also moves all the peaks together, which isn't counted. A charged defect's own potential is counted, with no screening by free carriers or by a nearby defect of the other sign. The initial-state part is from the Kohn–Sham core level in the ground state, and the screening part is the rest, which is negative where the electrons screen the hole better than at the reference. The final state is the one that an SCF with a closed shell reached, and there are no satellites, widths or intensities. Few atoms lie beside a dilute defect, so a shift doesn't show that its peak could be seen. A small v is a vacancy.", "lab_check": "This method missed its lab check, whose mark was a mean miss of 25%. On 36 shifts of a host's atom with one or two known bonds changed, r²SCAN's mean miss was 0.63 eV, or 56% of the measured shifts' mean size (59% in HSE06 and 52% in PBEsol). Of the 34 that were measured at 0.3 eV or more, it gave 33 the right sign and 1 almost no shift, but it gave the smaller shift of Si–H in silicon the wrong sign. All are lines of O, C, Si, Ge or As, so no metal's line was checked, and none was measured at a lone defect in a bulk crystal. They are of the same bond at a surface, at an interface or in a film, where its strain, screening and charge differ. Our shift was too large in 13 of the 14 where our defect was charged (mostly O–H), and too small in 15 of the 22 where it was neutral. On 6 shifts between two forms of a guest, mostly in heavily doped or implanted samples, r²SCAN's mean miss was 2.55 eV (89%), with every sign right. Most of that miss is from two shifts in SiO₂ between forms of opposite charge, which it made about 2.5 times too large.", "known_error": "In our tests in r²SCAN, a cell about twice as large moved 35 shifts at 16 charged defects by a mean 0.02 eV (1.5% of their mean size) and at most 0.08, and 12 shifts at 6 neutral ones by a mean 0.04 eV (6%) and at most 0.15, at a deep defect in silicon. A cutoff of 600 eV with harder PAW files for the light elements moved 20 shifts by a mean 0.01 eV (0.7%). Like atoms' core levels in the perfect cells differ by up to 0.04 eV, and mostly by under 0.01, so a shift of under 0.1 eV means little. Searching 61 defects again, with three times the random moves, found a lower state at 7 of their 183 stable charges (4%).", "lines": [{"line": "Sn 3d", "atom": "Sn1", "which": "the defect's own Sn", "neighbours_in_r²SCAN": "6 O at 2.01 to 2.20 Å", "Bader_charge_in_r²SCAN_e": 2.48, "against": "the line of Sn_In(+1) in the same crystal", "shift_eV": {"r²SCAN": -1.15, "HSE06": -1.16, "PBEsol": -1.11}, "agreement_between_methods": "The three methods agree on the sign. They span 0.05 eV, or 4% of their mean size.", "parts_in_r²SCAN_eV": {"initial_state": -1.14, "screening": -0.01}, "alignment_and_images_included_in_r²SCAN_eV": -1.01, "reference_sites_in_r²SCAN": [{"neighbours": "6 O at 2.09 Å", "Bader_charge_e": 2.49}]}, {"line": "O 1s", "atom": "O2", "which": "the O whose bonds the defect changes most, or one of several such, which is on or near a site of its own, 2.0 Å from the nearest part of the defect", "neighbours_in_r²SCAN": "1 Sn at 2.01 Å and 2 In at 2.08 to 2.19 Å", "Bader_charge_in_r²SCAN_e": -1.27, "against": "the line of O in the perfect crystal", "shift_eV": {"r²SCAN": -0.96, "HSE06": -0.98, "PBEsol": -0.94}, "agreement_between_methods": "The three methods agree on the sign. They span 0.04 eV, or 4% of their mean size.", "parts_in_r²SCAN_eV": {"initial_state": -1.13, "screening": 0.17}, "alignment_and_images_included_in_r²SCAN_eV": -0.71, "reference_sites_in_r²SCAN": [{"neighbours": "4 In at 2.13 to 2.23 Å", "Bader_charge_e": -1.29}]}, {"line": "O 1s", "atom": "O10", "which": "of the O at and around the defect, the one with the largest initial-state shift, which is on or near a site of its own, 2.5 Å from the nearest part of the defect", "neighbours_in_r²SCAN": "3 In at 2.04 to 2.12 Å", "Bader_charge_in_r²SCAN_e": -1.25, "against": "the line of O in the perfect crystal", "shift_eV": {"r²SCAN": -1.51, "HSE06": -1.55, "PBEsol": -1.43}, "agreement_between_methods": "The three methods agree on the sign. They span 0.12 eV, or 8% of their mean size.", "parts_in_r²SCAN_eV": {"initial_state": -1.61, "screening": 0.1}, "alignment_and_images_included_in_r²SCAN_eV": -0.67, "reference_sites_in_r²SCAN": [{"neighbours": "4 In at 2.13 to 2.23 Å", "Bader_charge_e": -1.29}]}], "structure_in_r²SCAN": {"shape": "One Sn lies on a 6-fold site of In, with 6 O at 2.01 to 2.20 Å. A 6-fold site of In is empty, 3.33 Å from the Sn. The empty site of In is of kind 1 of 2, which has 6 O at 2.18 Å in the perfect crystal. The site of In that holds Sn is of kind 2 of 2, which has 6 O at 2.13 to 2.23 Å in the perfect crystal.", "largest_force_eV_per_Å": 0.03, "nearest_and_most_shifted_atoms": {"columns": "atom, x, y and z (Å from the defect's middle), Bader charge (e), and initial-state shift (eV; In 3d, O 1s and Sn 3d) from its own site in the perfect crystal, or for one of the defect's own atoms from its reference", "rows": ["Sn1 1.086 -0.012 -1.259 +2.48 -1.14", "O2 0.599 1.435 0.041 -1.27 -1.13", "O3 0.075 -1.476 -0.236 -1.25 -1.03", "O4 2.672 -0.880 -0.222 -1.30 -0.48", "O5 2.593 0.913 -2.382 -1.30 -0.25", "O6 0.418 -1.272 -2.875 -1.30 -0.39", "O7 -0.112 1.359 -2.496 -1.29 -0.47", "O8 -2.535 1.157 -0.332 -1.25 -1.53", "O9 0.370 -1.138 2.856 -1.25 -1.54", "O10 -2.689 -1.454 2.422 -1.25 -1.61", "O11 -2.242 1.619 2.728 -1.25 -1.60", "In12 1.393 -2.141 1.299 +1.93 -0.80", "In13 -1.064 2.505 -0.894 +1.93 -0.81", "In14 -3.246 0.046 3.755 +1.93 -1.01", "In15 -3.584 2.171 1.233 +1.93 -1.01", "In16 -1.124 -2.482 3.428 +1.93 -1.01"]}, "references": {"Sn_In(+1)": "One Sn lies on a 6-fold site of In, with 6 O at 2.09 Å. The site of In that holds Sn is of kind 1 of 2, which has 6 O at 2.18 Å in the perfect crystal."}, "primitive_cell_Å": ["5.0785 5.0785 5.0785", "5.0785 -5.0785 -5.0785", "-5.0785 5.0785 -5.0785"], "supercell_matrix": [[-1, 1, 0], [-1, -1, -2], [-1, -2, -1]], "nearest_image_Å": 14.4}, "run_times": ["r²SCAN relaxation in VASP, with core levels and a triplet's single point, 2 runs (159 to 160 atoms): 752 to 1,360 s each on 16 vCPUs (AMD EPYC, Intel Xeon).", "r²SCAN relaxation of the perfect cell in VASP, with core levels and Bader charges (160 atoms): 545 s on 16 vCPUs (AMD EPYC).", "r²SCAN single point in VASP, and its Bader charges in critic2, 3 runs (159 to 160 atoms): 409 to 965 s each on 16 vCPUs (AMD EPYC).", "r²SCAN single points without a core hole and with each, in VASP, from a semilocal warm-up, 3 runs (159 to 160 atoms): 848 to 1,497 s each on 16 vCPUs (AMD EPYC).", "HSE06 single point without a core hole, in VASP, from a semilocal warm-up, 3 runs (159 to 160 atoms): 1,614 to 2,634 s each on 16 vCPUs (AMD EPYC, Intel Xeon).", "HSE06 single point with a core hole, in VASP, from a semilocal warm-up, 5 runs (159 to 160 atoms): 1,836 to 2,764 s each on 16 vCPUs (AMD EPYC, Intel Xeon).", "PBEsol single points without a core hole and with each, in VASP, from a semilocal warm-up, 3 runs (159 to 160 atoms): 415 to 977 s each on 16 vCPUs (AMD EPYC).", "PBEsol single point without a core hole, in VASP, from a semilocal warm-up (160 atoms): 215 s on 16 vCPUs (AMD EPYC)."]}